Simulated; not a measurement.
{"material": "amorphous Si₅₄Al₃₁P₁₅ oxide", "family": "silicate glasses and oxynitrides", "design": {"base": "Si", "second": "P", "second_percent": 15, "third": "Al", "third_percent": 31, "fourth": null, "fourth_percent": 0, "nitrogen": 0}, "nominal_atomic_percent": {"Al": 10.62, "O": 65.75, "P": 5.14, "Si": 18.49}, "method": "One cell of this glass, which learned potentials quenched from the melt and DFT then relaxed. One cell's values scatter about the glass's. Springs kept the hot anions from pairing. So fast a quench leaves more disorder than a real glass has, and the composition may really crystallise or unmix. VASP then calculated the cells in r²SCAN+rVV10 at one k-point, without spin. A learned potential proposes how the ions follow a strain or a field, and directions in which it slides are pinned. That can leave one cell's modulus a fifth too high. The moduli are Voigt's averages, an upper bound. Neighbours are counted within 1.32 times the cation's usual distance to its three nearest anions, and their means are over the cations. The mean bond length averages each kind of bond's median. The formation energy is from the elements' crystals and molecules, with no correction. The electrons' responses are plain r²SCAN's. The spectrum is of independent electrons on a finer mesh, with the empty bands raised by HSE06's shift. Tauc's line is fitted where α is 30,000 to 200,000 per cm, and no gap is given where it ends well below the cells' lowest transitions. The index is at 633 nm, from ε∞ in a finite field, with that spectrum's dispersion.", "check_against_measurements": {"summary": "Against measurements on dense films and bulk glasses of oxides and oxynitrides, this method's mean error, and its root-mean-square error in a change, were: density 1% low and 5% (45 cases); Young's modulus 18% low and 21% (29 cases); index 1% high and 3% (34 cases); dielectric constant κ 3% low and 37% (76 cases); Tauc gap 13% low and 23% (31 cases, and 1 with no value). Over amorphous materials of all sorts, they were 1% high and 2% for 50 bond lengths, and 1% high and 13% for 53 coordination numbers. No formation energy or thermal conductivity was compared.", "properties": {"density": {"bar": "met", "least_change_taken_as_resolved": "12%"}, "Young's modulus": {"bar": "missed, with an error in a change of 21% (23% among films), against a bar of 11% and 64% for predicting no change", "least_change_taken_as_resolved": "26%"}, "refractive index": {"bar": "missed, with an error in a change of 4.1% among films, against a bar of 3.5% and 19% for predicting no change", "least_change_taken_as_resolved": "7%"}, "dielectric constant κ": {"bar": "missed, with an error in a change of 37% (45% among films), against a bar of 15% and 90% for predicting no change", "least_change_taken_as_resolved": "57%"}, "Tauc gap": {"bar": "missed, with an error in a change of 23%, against a bar of 9% and 39% for predicting no change", "least_change_taken_as_resolved": "26%"}, "mean bond length": {"bar": "missed, with an error in a change of 2.7% among films, against a bar of 2% and 22% for predicting no change", "least_change_taken_as_resolved": "4%"}, "mean coordination number": {"bar": "missed, with an error in a change of 13% (15% among films), against a bar of 10% and 69% for predicting no change", "least_change_taken_as_resolved": "17%"}}}, "atoms_in_the_cell": {"Al": 11, "O": 67, "P": 5, "Si": 19}, "density_g_per_cm3": 2.209, "youngs_modulus_gpa": 61.765, "mean_coordination": 4.029, "mean_bond_length_angstrom": 1.647, "formation_energy_ev_per_atom": -2.92, "bulk_modulus_gpa": 41.588, "shear_modulus_gpa": 24.657, "failures": [], "structure_from_the_learned_potential": {"cubic_cell_side_angstrom": 11.545, "positions_angstrom": {"Al": [[8.579, 11.22, 8.069], [3.599, 0.713, 9.151], [5.065, 4.076, 6.761], [7.678, 3.758, 10.303], [9.013, 1.787, 1.082], [6.037, 11.395, 0.914], [0.024, 3.79, 8.041], [0.475, 0.484, 3.435], [3.984, 9.172, 10.067], [9.239, 8.522, 8.805], [7.322, 7.178, 5.623]], "O": [[10.72, 6.031, 5.198], [10.381, 7.938, 9.949], [2.011, 10.66, 1.038], [10.066, 7.587, 7.175], [3.072, 3.703, 2.267], [4.367, 5.934, 1.435], [5.597, 1.217, 11.373], [8.972, 9.65, 7.364], [3.878, 6.996, 4.398], [11.545, 9.841, 11.274], [6.481, 6.952, 4.127], [8.748, 10.327, 9.633], [1.971, 6.429, 0.593], [7.057, 0.494, 7.828], [0.516, 5.878, 2.787], [5.04, 1.585, 8.804], [5.386, 6.743, 8.862], [11.484, 2.43, 7.012], [3.431, 11.107, 7.899], [9.16, 9.132, 0.401], [1.571, 4.465, 7.624], [6.356, 4.949, 10.34], [1.294, 10.853, 4.366], [1.604, 3.038, 0.297], [6.073, 2.638, 6.832], [6.404, 8.049, 6.974], [7.669, 2.838, 0.303], [4.482, 10.703, 1.456], [3.566, 8.76, 6.489], [6.861, 10.189, 0.06], [5.431, 3.533, 1.293], [9.05, 2.055, 2.793], [10.752, 3.86, 3.685], [9.208, 2.683, 5.526], [5.511, 9.146, 9.114], [4.747, 4.407, 8.48], [1.405, 1.8, 2.791], [3.428, 3.914, 6.097], [2.338, 1.84, 9.514], [3.235, 1.271, 0.959], [8.491, 8.369, 5.111], [10.871, 1.298, 4.618], [10.412, 4.988, 7.68], [3.902, 5.597, 10.469], [11.256, 11.415, 1.976], [10.35, 2.704, 0.472], [3.622, 11.011, 10.669], [7.314, 2.654, 9.007], [9.258, 4.414, 10.265], [9.731, 0.57, 7.178], [11.298, 5.137, 0.27], [5.532, 5.545, 6.007], [10.82, 9.522, 5.335], [1.582, 8.249, 4.879], [3.956, 8.077, 11.392], [7.656, 7.779, 9.112], [11.188, 7.591, 1.009], [1.352, 4.648, 5.03], [0.557, 0.774, 11.072], [0.082, 3.273, 9.828], [2.553, 6.319, 6.47], [6.668, 1.104, 2.005], [5.035, 4.722, 3.616], [8.283, 5.886, 6.32], [8.93, 0.274, 0.264], [2.688, 8.886, 8.981], [1.287, 9.918, 6.899]], "P": [[6.367, 1.832, 8.113], [5.125, 5.372, 9.562], [6.292, 8.0, 8.472], [2.226, 4.812, 6.308], [3.343, 11.305, 0.68]], "Si": [[9.84, 5.999, 6.602], [8.415, 10.404, 11.274], [4.474, 4.489, 2.145], [2.742, 9.692, 7.589], [2.933, 7.633, 5.52], [0.481, 6.236, 1.192], [0.03, 5.16, 4.154], [10.549, 3.946, 11.065], [1.18, 2.165, 10.544], [2.264, 2.467, 1.661], [10.32, 1.686, 6.248], [9.613, 8.82, 6.094], [6.249, 2.224, 0.899], [0.423, 11.102, 0.593], [9.85, 2.572, 4.022], [0.888, 9.667, 5.341], [3.524, 6.599, 0.234], [10.571, 8.551, 11.415], [5.228, 6.067, 4.497]]}}, "structure_relaxed_by_dft": {"cubic_cell_side_angstrom": 11.564, "positions_angstrom": {"Al": [[8.584, 11.231, 8.069], [3.61, 0.712, 9.171], [5.043, 4.079, 6.787], [7.695, 3.752, 10.323], [9.052, 1.793, 1.065], [6.059, 11.414, 0.944], [0.011, 3.786, 8.054], [0.487, 0.478, 3.43], [3.983, 9.196, 10.088], [9.245, 8.545, 8.823], [7.319, 7.204, 5.648]], "O": [[10.707, 6.042, 5.184], [10.401, 7.964, 9.953], [2.026, 10.697, 1.014], [10.077, 7.596, 7.182], [3.093, 3.705, 2.255], [4.38, 5.947, 1.446], [5.606, 1.22, 11.417], [8.979, 9.658, 7.379], [3.859, 6.982, 4.437], [0.009, 9.866, 11.28], [6.464, 6.977, 4.164], [8.756, 10.347, 9.637], [1.984, 6.428, 0.595], [7.073, 0.506, 7.839], [0.51, 5.884, 2.781], [5.062, 1.57, 8.842], [5.416, 6.734, 8.887], [11.485, 2.417, 7.035], [3.445, 11.128, 7.915], [9.192, 9.164, 0.39], [1.557, 4.449, 7.629], [6.365, 4.93, 10.344], [1.289, 10.855, 4.364], [1.602, 3.048, 0.292], [6.057, 2.643, 6.869], [6.403, 8.053, 7.001], [7.694, 2.827, 0.298], [4.486, 10.739, 1.449], [3.558, 8.761, 6.523], [6.882, 10.226, 0.059], [5.469, 3.546, 1.315], [9.091, 2.051, 2.776], [10.791, 3.855, 3.691], [9.232, 2.675, 5.511], [5.502, 9.138, 9.13], [4.73, 4.414, 8.503], [1.415, 1.793, 2.783], [3.419, 3.942, 6.098], [2.352, 1.845, 9.53], [3.237, 1.281, 0.939], [8.491, 8.39, 5.126], [10.908, 1.296, 4.619], [10.428, 4.985, 7.665], [3.929, 5.61, 10.502], [11.286, 11.436, 1.969], [10.382, 2.713, 0.459], [3.639, 11.035, 10.678], [7.326, 2.653, 9.024], [9.277, 4.409, 10.265], [9.728, 0.547, 7.151], [11.324, 5.153, 0.253], [5.528, 5.546, 6.039], [10.835, 9.537, 5.363], [1.566, 8.252, 4.915], [3.961, 8.094, 11.409], [7.662, 7.803, 9.129], [11.225, 7.609, 0.99], [1.34, 4.682, 5.049], [0.559, 0.782, 11.077], [0.084, 3.28, 9.836], [2.53, 6.328, 6.51], [6.693, 1.11, 2.026], [5.044, 4.734, 3.632], [8.282, 5.914, 6.344], [8.969, 0.286, 0.237], [2.677, 8.918, 9.01], [1.294, 9.952, 6.91]], "P": [[6.375, 1.833, 8.141], [5.134, 5.369, 9.582], [6.295, 8.001, 8.497], [2.211, 4.824, 6.327], [3.357, 11.34, 0.664]], "Si": [[9.848, 6.011, 6.604], [8.435, 10.433, 11.283], [4.494, 4.498, 2.154], [2.745, 9.715, 7.612], [2.919, 7.634, 5.556], [0.488, 6.246, 1.183], [0.025, 5.174, 4.153], [10.574, 3.957, 11.073], [1.187, 2.176, 10.553], [2.271, 2.474, 1.653], [10.337, 1.674, 6.243], [9.62, 8.834, 6.106], [6.275, 2.229, 0.917], [0.434, 11.129, 0.579], [9.884, 2.567, 4.012], [0.884, 9.682, 5.358], [3.538, 6.613, 0.243], [10.601, 8.574, 11.422], [5.222, 6.07, 4.529]]}}, "run_times": ["melt and quench on the learned potential PET-MAD-S 1.6, 6 runs (100 to 102 atoms): 3,288 to 3,976 s each on 4 vCPUs (Intel Xeon).", "r²SCAN+rVV10 relaxation in VASP, 6 runs (100 to 102 atoms): 207 to 932 s each on 16 vCPUs (AMD EPYC, Intel Xeon).", "r²SCAN response to a field in VASP, 3 runs (100 to 102 atoms): 709 to 1,600 s each on 16 vCPUs (AMD EPYC, Intel Xeon).", "r²SCAN+rVV10 force constants in VASP, 3 runs (100 to 102 atoms): 444 to 884 s each on 16 vCPUs (AMD EPYC, Intel Xeon).", "r²SCAN+rVV10 elastic constants in VASP, 5 runs (100 to 102 atoms): 574 to 1,058 s each on 16 vCPUs (AMD EPYC, Intel Xeon).", "HSE06 levels in VASP, 3 runs (100 to 102 atoms): 116 to 138 s each on 16 vCPUs (AMD EPYC, Intel Xeon).", "r²SCAN optical spectrum in VASP, 3 runs (100 to 102 atoms): 362 to 630 s each on 16 vCPUs (AMD EPYC, Intel Xeon).", "r²SCAN response to a field in VASP (again, by damped steps, as the Born charges had missed their sum rule) (100 atoms): 1,537 s on 16 vCPUs (AMD EPYC)."]}